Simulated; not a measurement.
{"formula": "GaTe", "space_group": "P6_3/mmc", "property": "pair of antisites", "of": {"defect": "Ga and Te on each other's sites", "charge": 0}, "method": {"name": "r²SCAN+rVV10 supercell, relaxed in a fixed cell", "program": "dft", "known_error": "It wasn't checked against measurement; in seven tests a larger cell changed it by up to 0.34 eV, and may change it by more where the two atoms aren't neighbours or leave their sites."}, "notes": ["Two nearby atoms of unlike elements, from among Ga and Te, were exchanged in a supercell of 72 atoms that repeats every 12.2 Å, and all atoms were relaxed in the fixed cell.", "Only the neutral defect was calculated, though in a crystal with a gap a charged one may cost less.", "The values leave out spin–orbit coupling.", "The remaining notes are on the crystal's structure and ground state.", "Without spin–orbit coupling, a narrow gap in r²SCAN+rVV10 of a compound of Sb, Te, Hg or Tl can be too wide as well as too narrow."], "values": {"energy_to_exchange_two_nearby_atoms_eV": 3.11}, "structure": {"cell": {"a": 4.068, "c": 16.987}, "sites": [["Ga", "4f", "1/3", "2/3", 0.1786], ["Te", "4f", "1/3", "2/3", 0.6044]], "relaxed_in": "r²SCAN+rVV10", "starting_structure": "a calculated one from the Materials Project"}, "ground_state": {"method": "r²SCAN+rVV10", "program": "dft", "energy_above_hull_meV_per_atom": 0, "magnetic_order": "none"}, "notes_on_the_results": {"notes": ["The pair is Ga–Te (2.66 Å), whose exchange takes 3.11 eV.", "The mean distance to the atoms that were nearest to each site goes from 2.61 to 2.88 Å with Te on Ga's site and from 2.66 to 2.49 Å with Ga on Te's site. Besides, 1 Ga and 1 Te move by 0.7 to 0.8 Å.", "The crystal's gap in r²SCAN+rVV10 is 0.50 eV, and the swap leaves no level deep in it, and no free electrons or holes.", "A learned potential (PET-OMat) gave DFT its first guess. It also pushed the atoms around this pair to look for other minima, and the lowest that it reached in that way led DFT to the form that counts. Also relaxed: the same pair from its first guess, 0.04 eV higher."]}, "run_times": {"this_property": ["The learned potential PET-OMat, relaxations of a supercell with an antisite pair (72 atoms, 1 defect position): 45 s on 16 vCPUs (Intel Xeon).", "r²SCAN+rVV10 relaxation in a fixed cell, 3 runs (72 atoms, 2×2×2 k-mesh): from 9.6 min to 16 min (both of those: 8 steps) on 16 vCPUs (AMD EPYC), summing to 36 min.", "r²SCAN+rVV10 single point, 6 runs (72 atoms): from 4.7 min (3×3×3 k-mesh) to 10 min (2×2×2 k-mesh, spin-polarised) on 16 vCPUs (AMD EPYC), summing to 52 min.", "r²SCAN+rVV10 single point, 2 runs (8 atoms): 6 s (72 k-points) and 7 s (243 k-points) on 4 vCPUs (AMD EPYC).", "Together these used 24 vCPU-hours.", "Its runs, timed or not, include those on the perfect crystal."]}}